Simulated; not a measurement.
{"formula": "CaCuGe2O6", "space_group": "C2/c", "property": "band gap and magnetic moments under pressure", "method": {"name": "r²SCAN, from cells of slightly less and more volume with the shape and atoms relaxed, at 0 K", "program": "dft", "known_error": "In our tests of r²SCAN on nine mostly stiff crystals without moments, the gap's dE/d ln V was on average 1.0 eV from the measured one and its dE/dP 7 meV per GPa, though a soft crystal's error per GPa can be many times that, and those tests say nothing of a magnet's slopes."}, "notes": ["The remaining notes are on the crystal's structure and ground state.", "A real form can lie above another if it is made at high pressure or temperature. DFT can also misrank two forms, as r²SCAN puts rutile above anatase, and hcp Co above bcc.", "r²SCAN can choose the wrong magnetic order, or give one to a crystal that really has none."], "caution": "Some of these results are doubtful; see the notes after them.", "values": {"gap_slope_with_pressure_meV_per_GPa": -12.0, "gap_slope_with_log_volume_eV": 1.11, "least_direct_gap_slope_with_log_volume_eV": 1.06, "log_moment_slope_with_log_volume": -0.09, "hydrostatic_bulk_modulus_GPa": 92.3}, "structure": {"cell": {"a": 10.281, "b": 9.068, "c": 5.373, "beta": 107.49}, "sites": [["Ca", "4e", 0, 0.197, 0.25], ["Cu", "4e", 0, 0.5955, 0.25], ["Ge", "8f", 0.2181, 0.0988, 0.7879], ["O", "8f", 0.105, 0.4055, 0.1171], ["O", "8f", 0.1422, 0.2623, 0.6626], ["O", "8f", 0.1428, 0.028, 0.0226]], "relaxed_in": "r²SCAN", "starting_structure": "a measured one from the Crystallography Open Database"}, "ground_state": {"method": "r²SCAN", "program": "dft", "energy_above_hull_meV_per_atom": 49, "band_gap_eV": 0.91, "magnetic_order": "antiferromagnetic"}, "notes_on_the_results": {"notes": ["With 2% less and more volume (steps of 0.02 in ln V), and the shape and atoms relaxed, in the same magnetic order, the pressure changes by +1.94 and −1.75 GPa, which is a bulk modulus of 92.3 GPa. Each 1% of volume changes a by 0.25%, b by 0.56% and c by 0.26%, and the angles too.", "The r²SCAN gap changes by −20 meV when squeezed and by +24 meV when stretched, so dE/d ln V is 1.11 eV and dE/dP is −12.0 meV per GPa.", "The least direct gap changes by −19 meV when squeezed and by +23 meV when stretched, so its dE/d ln V is 1.06 eV and its dE/dP is −11.5 meV per GPa.", "The integral of the spin density's size, which is 0.10 μB per atom, changes by +0.18% when squeezed and by −0.18% when stretched, so d ln m/d ln V is −0.09.", "In this method a strain lowers the structure's energy, so it is mechanically unstable, and these results are for it with its symmetry kept.", "The remaining notes are on the crystal's structure and ground state.", "Another structure of this formula, a measured one (COD 2100248) in space group P2_1/c, lies 12 meV per atom below the crystal.", "Without a U, the gap in r²SCAN of a compound with moments on an open d shell can be several times too narrow."]}, "run_times": {"this_property": ["r²SCAN relaxation in a fixed cell, 7 runs (20 atoms, 168 k-points, spin-polarised): from 75 s (4 steps) to 1.8 min (6 steps) on 16 vCPUs (AMD EPYC), summing to 10 min.", "r²SCAN single point with band energies, 3 runs (20 atoms, 168 k-points, bands at 59 k-points, spin-polarised): 44 to 50 s each on 16 vCPUs (AMD EPYC), summing to 2.3 min.", "Together these used 3.4 vCPU-hours."]}}